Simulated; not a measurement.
{"series": "The ions of Rh(chd)X, in the gas", "what_changes": "the ligand X", "about": "These values are gathered from the members' own records, and the series may have further members that aren't given here. A pair of members is compared in the methods that have both. The methods disagree on it if two put it in opposite orders, each by more than any stated margin, and it's otherwise too close to tell if one is within that margin. Signs are counted likewise. A percentage is null where the mean size is within the margin. Agreement between methods doesn't show that they're right.", "quantities": [{"quantity": "the vertical ionisation energy, in eV", "methods_and_checks": ["Single points in PySCF, in a triple-zeta basis with diffuse functions (quadruple zeta for CCSD(T)), on ωB97X-D3(BJ) structures, with a shared spin–orbit shift and, unless the value is vertical, zero-point energy. A member may never have been made. The check that follows covers only the members that are marked as within it. On 24 measured vertical ionisation energies of transition metals' compounds (d⁰ and d¹⁰ halides and oxides, metallocenes and two carbonyls), ωB97M-V is off by a mean of 0.22 eV (2.3%), which passes the limit of 5% that was set beforehand, as do its trends."], "members": [{"member": "RhCp(chd) (X = Cp)", "ωB97M-V": 7.2, "PBE0-D3(BJ)": 7.09, "r²SCAN-D4": 7.02, "B2GP-PLYP-D3(BJ)": 7.22}, {"member": "RhH(chd) (X = H)", "ωB97M-V": 7.37, "PBE0-D3(BJ)": 7.3, "r²SCAN-D4": 7.33, "B2GP-PLYP-D3(BJ)": 7.59, "CCSD(T)": 7.55}, {"member": "Rh(NH2)(chd) (X = NH2, amido)", "ωB97M-V": 7.46, "PBE0-D3(BJ)": 7.34, "r²SCAN-D4": 7.28, "B2GP-PLYP-D3(BJ)": 7.6, "CCSD(T)": 7.6}, {"member": "Rh(acac)(chd) (X = acac, acetylacetonato)", "ωB97M-V": 7.26, "PBE0-D3(BJ)": 7.13, "r²SCAN-D4": 7.09, "B2GP-PLYP-D3(BJ)": 7.48}], "agreement": {"margin": 0.05, "all methods": {"on_each_member's_sign": {"agree": 4, "disagree": 0}, "on_each_pair's_order": {"agree": 4, "disagree": 0, "too_close_to_tell": 2}}, "PBE0-D3(BJ) against ωB97M-V": {"on_each_member's_sign": {"agree": 4, "disagree": 0}, "on_each_pair's_order": {"agree": 4, "disagree": 0, "too_close_to_tell": 2}, "mean_difference": -0.108, "mean_absolute_difference_as_percent_of_the_mean_size": 1.5, "mean_absolute_difference_in_changes_between_members_as_percent_of_their_mean_size": 21.3}, "r²SCAN-D4 against ωB97M-V": {"on_each_member's_sign": {"agree": 4, "disagree": 0}, "on_each_pair's_order": {"agree": 5, "disagree": 0, "too_close_to_tell": 1}, "mean_difference": -0.143, "mean_absolute_difference_as_percent_of_the_mean_size": 1.9, "mean_absolute_difference_in_changes_between_members_as_percent_of_their_mean_size": 48.3}, "B2GP-PLYP-D3(BJ) against ωB97M-V": {"on_each_member's_sign": {"agree": 4, "disagree": 0}, "on_each_pair's_order": {"agree": 5, "disagree": 0, "too_close_to_tell": 1}, "mean_difference": 0.15, "mean_absolute_difference_as_percent_of_the_mean_size": 2.0, "mean_absolute_difference_in_changes_between_members_as_percent_of_their_mean_size": 76.4}, "CCSD(T) against ωB97M-V": {"on_each_member's_sign": {"agree": 2, "disagree": 0}, "on_each_pair's_order": {"agree": 0, "disagree": 0, "too_close_to_tell": 1}, "mean_difference": 0.16, "mean_absolute_difference_as_percent_of_the_mean_size": 2.2, "mean_absolute_difference_in_changes_between_members_as_percent_of_their_mean_size": 44.4}}}, {"quantity": "the adiabatic ionisation energy, in eV", "methods_and_checks": ["Single points in PySCF, in a triple-zeta basis with diffuse functions (quadruple zeta for CCSD(T)), on ωB97X-D3(BJ) structures, with a shared spin–orbit shift and, unless the value is vertical, zero-point energy. A member may never have been made. Each ion has the lowest form that any start reached. Other isomers weren't searched for, and may lie lower. The check that follows covers only the members that are marked as within it. On 23 measured adiabatic ionisation energies of transition metals' compounds (small oxides, carbonyls, Cp compounds and three monofluorides), ωB97M-V is off by a mean of 0.22 eV (2.9%), which passes the limit of 5% that was set beforehand, as do its trends."], "members": [{"member": "RhCp(chd) (X = Cp)", "ωB97M-V": 6.63, "PBE0-D3(BJ)": 6.58, "r²SCAN-D4": 6.53, "B2GP-PLYP-D3(BJ)": 6.74}, {"member": "RhH(chd) (X = H)", "note": "RhH(chd)⁺ has 1 stretched or broken Rh–H bond (2.75 Å) and 1 new C–H contact at a bonding distance (1.11 Å). So this value isn't comparable with an intact ion's.", "ωB97M-V": 6.4, "PBE0-D3(BJ)": 6.41, "r²SCAN-D4": 6.65, "B2GP-PLYP-D3(BJ)": 6.78, "CCSD(T)": 6.72}, {"member": "Rh(NH2)(chd) (X = NH2, amido)", "ωB97M-V": 7.04, "PBE0-D3(BJ)": 7.03, "r²SCAN-D4": 7.01, "B2GP-PLYP-D3(BJ)": 7.24, "CCSD(T)": 7.31}, {"member": "Rh(acac)(chd) (X = acac, acetylacetonato)", "ωB97M-V": 6.96, "PBE0-D3(BJ)": 6.89, "r²SCAN-D4": 6.88, "B2GP-PLYP-D3(BJ)": 7.29}], "agreement": {"margin": 0.05, "all methods": {"on_each_member's_sign": {"agree": 4, "disagree": 0}, "on_each_pair's_order": {"agree": 4, "disagree": 1, "too_close_to_tell": 1}}, "PBE0-D3(BJ) against ωB97M-V": {"on_each_member's_sign": {"agree": 4, "disagree": 0}, "on_each_pair's_order": {"agree": 6, "disagree": 0}, "mean_difference": -0.03, "mean_absolute_difference_as_percent_of_the_mean_size": 0.5, "mean_absolute_difference_in_changes_between_members_as_percent_of_their_mean_size": 12.4}, "r²SCAN-D4 against ωB97M-V": {"on_each_member's_sign": {"agree": 4, "disagree": 0}, "on_each_pair's_order": {"agree": 5, "disagree": 1}, "mean_difference": 0.01, "mean_absolute_difference_as_percent_of_the_mean_size": 1.7, "mean_absolute_difference_in_changes_between_members_as_percent_of_their_mean_size": 48.9}, "B2GP-PLYP-D3(BJ) against ωB97M-V": {"on_each_member's_sign": {"agree": 4, "disagree": 0}, "on_each_pair's_order": {"agree": 4, "disagree": 0, "too_close_to_tell": 2}, "mean_difference": 0.255, "mean_absolute_difference_as_percent_of_the_mean_size": 3.8, "mean_absolute_difference_in_changes_between_members_as_percent_of_their_mean_size": 41.8}, "CCSD(T) against ωB97M-V": {"on_each_member's_sign": {"agree": 2, "disagree": 0}, "on_each_pair's_order": {"agree": 1, "disagree": 0}, "mean_difference": 0.295, "mean_absolute_difference_as_percent_of_the_mean_size": 4.4, "mean_absolute_difference_in_changes_between_members_as_percent_of_their_mean_size": 7.8}}}, {"quantity": "the adiabatic electron affinity, in eV", "methods_and_checks": ["Single points in PySCF, in a triple-zeta basis with diffuse functions (quadruple zeta for CCSD(T)), on ωB97X-D3(BJ) structures, with a shared spin–orbit shift and, unless the value is vertical, zero-point energy. A member may never have been made. Each ion has the lowest form that any start reached. Other isomers weren't searched for, and may lie lower. The check that follows covers only the members that are marked as within it. On 36 measured adiabatic electron affinities of transition metals' compounds (mostly oxides and carbonyls, with only two halides), ωB97M-V is off by a mean of 0.20 eV (9.8%), which passes the limit of 12% that was set beforehand, as do its trends."], "members": [{"member": "RhCp(chd) (X = Cp)", "note": "RhCp(chd)⁻ has 1 stretched or broken Rh–C bond (3.50 Å). So this value isn't comparable with an intact ion's. In ωB97M-V the anion lies above the neutral and a free electron, so it's at best metastable.", "ωB97M-V": -0.24, "PBE0-D3(BJ)": -0.32, "r²SCAN-D4": -0.26, "B2GP-PLYP-D3(BJ)": -0.56}, {"member": "RhH(chd) (X = H)", "ωB97M-V": 0.75, "PBE0-D3(BJ)": 0.76, "r²SCAN-D4": 0.8, "B2GP-PLYP-D3(BJ)": 0.64, "CCSD(T)": 0.79}, {"member": "Rh(NH2)(chd) (X = NH2, amido)", "ωB97M-V": 0.37, "PBE0-D3(BJ)": 0.27, "r²SCAN-D4": 0.29, "B2GP-PLYP-D3(BJ)": 0.15, "CCSD(T)": 0.31}, {"member": "Rh(acac)(chd) (X = acac, acetylacetonato)", "ωB97M-V": 0.17, "PBE0-D3(BJ)": 0.14, "r²SCAN-D4": 0.19, "B2GP-PLYP-D3(BJ)": 0.0}], "agreement": {"margin": 0.05, "all methods": {"on_each_member's_sign": {"agree": 3, "disagree": 0, "too_close_to_tell": 1}, "on_each_pair's_order": {"agree": 6, "disagree": 0}}, "PBE0-D3(BJ) against ωB97M-V": {"on_each_member's_sign": {"agree": 4, "disagree": 0}, "on_each_pair's_order": {"agree": 6, "disagree": 0}, "mean_difference": -0.05, "mean_absolute_difference_as_percent_of_the_mean_size": 14.4, "mean_absolute_difference_in_changes_between_members_as_percent_of_their_mean_size": 12.0}, "r²SCAN-D4 against ωB97M-V": {"on_each_member's_sign": {"agree": 4, "disagree": 0}, "on_each_pair's_order": {"agree": 6, "disagree": 0}, "mean_difference": -0.0075, "mean_absolute_difference_as_percent_of_the_mean_size": 11.1, "mean_absolute_difference_in_changes_between_members_as_percent_of_their_mean_size": 13.6}, "B2GP-PLYP-D3(BJ) against ωB97M-V": {"on_each_member's_sign": {"agree": 3, "disagree": 0, "too_close_to_tell": 1}, "on_each_pair's_order": {"agree": 6, "disagree": 0}, "mean_difference": -0.205, "mean_absolute_difference_as_percent_of_the_mean_size": 53.6, "mean_absolute_difference_in_changes_between_members_as_percent_of_their_mean_size": 21.5}, "CCSD(T) against ωB97M-V": {"on_each_member's_sign": {"agree": 2, "disagree": 0}, "on_each_pair's_order": {"agree": 1, "disagree": 0}, "mean_difference": -0.01, "mean_absolute_difference_as_percent_of_the_mean_size": 8.9, "mean_absolute_difference_in_changes_between_members_as_percent_of_their_mean_size": 26.3}}}, {"quantity": "the peak of the total cross section for ionisation by electrons, in Å²", "methods_and_checks": ["The binary-encounter-Bethe (BEB) model, on PySCF's Hartree–Fock orbitals with its threshold moved to DFT's ionisation energy, or on G₀W₀'s levels from ωB97X-D3(BJ). Both have core potentials beyond Ne. On 1 measured peak cross section of a transition metal's compound, BEB on Hartree–Fock's levels is off by 0.30 Å² (2.0%), but that is too few to judge."], "members": [{"member": "RhCp(chd) (X = Cp)", "BEB on Hartree–Fock's levels": 30.1, "BEB on G₀W₀'s levels": 36.0}, {"member": "RhH(chd) (X = H)", "BEB on Hartree–Fock's levels": 20.5, "BEB on G₀W₀'s levels": 24.0}, {"member": "Rh(NH2)(chd) (X = NH2, amido)", "BEB on Hartree–Fock's levels": 22.3, "BEB on G₀W₀'s levels": 26.5}, {"member": "Rh(acac)(chd) (X = acac, acetylacetonato)", "BEB on Hartree–Fock's levels": 33.6, "BEB on G₀W₀'s levels": 39.8}], "agreement": {"BEB on G₀W₀'s levels against BEB on Hartree–Fock's levels": {"on_each_member's_sign": {"agree": 4, "disagree": 0}, "on_each_pair's_order": {"agree": 6, "disagree": 0}, "mean_difference": 4.95, "mean_absolute_difference_as_percent_of_the_mean_size": 18.6, "mean_absolute_difference_in_changes_between_members_as_percent_of_their_mean_size": 20.8}}}, {"quantity": "the mean static electronic polarisability, in Å³", "methods_and_checks": ["ωB97M-V without its VV10 term, in PySCF, with all electrons in x2c-TZVPPall and diffuse functions. The polarisability is the electronic part alone, from the dipole in small static fields. The check that follows covers only the members that are marked as within it. On 16 measured polarisabilities (of hydrides, halides, three metallocenes and OsO4), ωB97M-V is off by a mean of 0.31 Å³ (3.6%), which passes the limit of 6% that was set beforehand, as do its trends."], "members": [{"member": "RhCp(chd) (X = Cp)", "ωB97M-V": 22.6}, {"member": "RhH(chd) (X = H)", "ωB97M-V": 15.2}, {"member": "Rh(NH2)(chd) (X = NH2, amido)", "ωB97M-V": 16.8}, {"member": "Rh(acac)(chd) (X = acac, acetylacetonato)", "ωB97M-V": 25.6}]}]}